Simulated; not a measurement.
{"formula": "C2H5N9Te", "space_group": "P2_1/c", "property": "electric field gradients and quadrupole couplings", "method": {"name": "r²SCAN+rVV10", "program": "dft", "known_error": "In our tests on 74 crystals, 83 quadrupole couplings of various elements lay typically 10% from the measured ones, and within 25% four times in five, though small ones can be far off."}, "notes": ["The gradients are for atoms at rest. Vzz is the tensor's principal value of largest size. A coupling is the size of eQVzz/h, for the isotope's tabulated quadrupole moment Q (Stone, IAEA, INDC(NDS)-0833, 2021). A site's number counts its element's sites in the structure's order.", "Spin–orbit coupling is left out, which can move the gradients at and beside Te. In our tests it moved some heavy elements' by next to nothing, and Bi's in Bi₂Se₃ by over half.", "Our tests had no ²H, and no ¹⁴N in a molecule. Where water or a CH₃, NH₃ or NH₄ group turns, a measured coupling is an average, and can be far smaller.", "The remaining notes are on the crystal's structure and ground state.", "In a crystal of molecules, the gap in r²SCAN+rVV10 was typically 35 to 45% narrower than by G₀W₀ in our tests."], "structure": {"cell": {"a": 8.373, "b": 7.786, "c": 14.79, "beta": 122.99}, "sites": [["C", "4e", 0.1598, 0.2264, 0.2309], ["C", "4e", 0.2073, 0.1048, 0.7], ["H", "4e", 0.0405, 0.2515, 0.7402], ["H", "4e", 0.1168, 0.1284, 0.1692], ["H", "4e", 0.0915, 0.0552, 0.6226], ["H", "4e", 0.2788, 0.1798, 0.3081], ["H", "4e", 0.252, 0.007, 0.7622], ["N", "4e", 0.0758, 0.6831, 0.5429], ["N", "4e", 0.2376, 0.0531, 0.5068], ["N", "4e", 0.23, 0.7201, 0.6047], ["N", "4e", 0.2905, 0.551, 0.9682], ["N", "4e", 0.2878, 0.0644, 0.948], ["N", "4e", 0.3302, 0.6517, 0.927], ["N", "4e", 0.3388, 0.1042, 0.0332], ["N", "4e", 0.3941, 0.1332, 0.1272], ["N", "4e", 0.3939, 0.7339, 0.167], ["Te", "4e", 0.4407, 0.1109, 0.6786]], "relaxed_in": "r²SCAN+rVV10", "starting_structure": "a measured one from the Crystallography Open Database"}, "values": {"sites": {"C1": {"Vzz_1e21_V_per_m2": 1.37, "asymmetry": 0.25}, "C2": {"Vzz_1e21_V_per_m2": 2.83, "asymmetry": 0.23}, "H1": {"Vzz_1e21_V_per_m2": 2.78, "asymmetry": 0.04, "isotope": "2H", "quadrupole_coupling_size_MHz": 0.192, "highest_NQR_line_MHz": 0.146}, "H2": {"Vzz_1e21_V_per_m2": 2.77, "asymmetry": 0.03, "isotope": "2H", "quadrupole_coupling_size_MHz": 0.192, "highest_NQR_line_MHz": 0.145}, "H3": {"Vzz_1e21_V_per_m2": 2.68, "asymmetry": 0.05, "isotope": "2H", "quadrupole_coupling_size_MHz": 0.185, "highest_NQR_line_MHz": 0.141}, "H4": {"Vzz_1e21_V_per_m2": 2.82, "asymmetry": 0.03, "isotope": "2H", "quadrupole_coupling_size_MHz": 0.195, "highest_NQR_line_MHz": 0.148}, "H5": {"Vzz_1e21_V_per_m2": 2.73, "asymmetry": 0.03, "isotope": "2H", "quadrupole_coupling_size_MHz": 0.189, "highest_NQR_line_MHz": 0.143}, "N1": {"Vzz_1e21_V_per_m2": 2.61, "asymmetry": 0.44, "Vzz_axis": "at 87° to its shortest bond (to N)", "isotope": "14N", "quadrupole_coupling_size_MHz": 1.29, "highest_NQR_line_MHz": 1.11}, "N2": {"Vzz_1e21_V_per_m2": 6.84, "asymmetry": 0.6, "Vzz_axis": "at 14° to its shortest bond (to N)", "isotope": "14N", "quadrupole_coupling_size_MHz": 3.38, "highest_NQR_line_MHz": 3.04}, "N3": {"Vzz_1e21_V_per_m2": -0.76, "asymmetry": 0.37, "Vzz_axis": "at 24° to its shortest bond (to N)", "isotope": "14N", "quadrupole_coupling_size_MHz": 0.373, "highest_NQR_line_MHz": 0.314}, "N4": {"Vzz_1e21_V_per_m2": -0.95, "asymmetry": 0.28, "Vzz_axis": "at 20° to its shortest bond (to N)", "isotope": "14N", "quadrupole_coupling_size_MHz": 0.471, "highest_NQR_line_MHz": 0.387}, "N5": {"Vzz_1e21_V_per_m2": 4.06, "asymmetry": 0.23, "Vzz_axis": "at 89° to its shortest bond (to N)", "isotope": "14N", "quadrupole_coupling_size_MHz": 2.01, "highest_NQR_line_MHz": 1.62}, "N6": {"Vzz_1e21_V_per_m2": -2.25, "asymmetry": 0.6, "Vzz_axis": "at 89° to its shortest bond (to N)", "isotope": "14N", "quadrupole_coupling_size_MHz": 1.11, "highest_NQR_line_MHz": 0.999}, "N7": {"Vzz_1e21_V_per_m2": -0.74, "asymmetry": 0.52, "Vzz_axis": "at 29° to its shortest bond (to N)", "isotope": "14N", "quadrupole_coupling_size_MHz": 0.365, "highest_NQR_line_MHz": 0.321}, "N8": {"Vzz_1e21_V_per_m2": 8.35, "asymmetry": 0.76, "Vzz_axis": "at 17° to its shortest bond (to N)", "isotope": "14N", "quadrupole_coupling_size_MHz": 4.13, "highest_NQR_line_MHz": 3.88}, "N9": {"Vzz_1e21_V_per_m2": 7.2, "asymmetry": 0.64, "Vzz_axis": "towards a neighbouring N", "isotope": "14N", "quadrupole_coupling_size_MHz": 3.56, "highest_NQR_line_MHz": 3.24}, "Te": {"Vzz_1e21_V_per_m2": -73.5, "asymmetry": 0.16}}}, "ground_state": {"method": "r²SCAN+rVV10", "program": "dft", "energy_above_hull_meV_per_atom": 520, "magnetic_order": "none"}, "notes_on_the_results": {"notes": ["By Löwdin's projections, N2's p orbital along the axis of Vzz holds 1.12 electrons, and the two across it 1.40 each on average; N8's p orbital along the axis of Vzz holds 1.08 electrons, and the two across it 1.45 each on average; N9's p orbital along the axis of Vzz holds 1.12 electrons, and the two across it 1.43 each on average. These counts move charge from anions to cations, so they compare only between sites with like neighbours, and to about 0.03 electron. In our tests such counts followed large changes of a gradient, but not always those of about 10%."]}, "run_times": {"this_property": ["r²SCAN+rVV10 single point with electric field gradients (68 atoms, 48 k-points): 48 s on 16 vCPUs (Intel Xeon).", "r²SCAN+rVV10 single point (68 atoms, 48 k-points): 69 s on 16 vCPUs (Intel Xeon).", "Together these used 31 vCPU-minutes."]}}